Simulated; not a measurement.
{"material": "amorphous SiO₂/largely crystalline HfO₂ with an oxide layer of 75% V and 25% Dy", "family": "dipole layers between amorphous silica and largely crystalline hafnia", "design": {"dopant": "V", "codopant": "Dy", "share": 25}, "added_cations_1e14_per_cm2": {"Dy": 1.81, "V": 5.44}, "method": "Learned potentials made this structure. NEP89 quenched the two films, and PET-MAD relaxed them, and then, with every mass set to 25 u, melted the middle of the stack at 5000 K, held it at 3200 K for 4.5 ps, cooled it to 1400 K in 9 ps and then to 100 K, and relaxed it. r²SCAN in our DFT code at 500 eV (PAW, Γ point, dipole correction) then relaxed it for up to 12 steps, towards 0.12 eV/Å. Atoms tagged 0 stayed where the potentials put them, and those tagged 2 moved as one body. The undoped stacks' and crystalline oxides' values were calculated beforehand in our DFT code, with the same PAW files. A threshold shift is the vacuum step of a blank, which is the same stack with a layer of HfO₂, less this stack's. The learned potential is poor for open 4f shells, so it melted Y in place of Dy, and only the DFT relaxation tells the two apart. There Dy is trivalent, with its 4f electrons held in the core, so their levels are left out of the gap.", "check_against_measurements": "This method missed its check: for six elements, differences between mean shifts were 0.32 V off, where 0.25 was allowed and predicting no change gives 0.44. That supports a large change's direction, and not its size. The other quantities are unchecked. Measured with Dy alone, in other stacks: about −0.25 V from a 1 nm cap, of which an unknown share reached the interface (Van Elshocht et al., Journal of Vacuum Science and Technology B 27, 209, 2009). No measured shift was compared for V.", "limits": "There is no silicon channel, gate metal or fixed charge, and the layer was put at the interface by hand. The potentials have no explicit long-range electrostatics. PET-MAD's energies favour large dipoles more than r²SCAN's do, so it probably exaggerates differences between layers. The slab's free faces can set its gap. The melt's height is fixed by an assumed volume for each oxide, which the added thickness mostly repeats.", "note": "This is one small glass. Its step scatters from glass to glass by 0.6 to 1.2 V, depending on the layer, so only the mean of many is a prediction. A state's shares are as our DFT code divides it among the atoms, and another division would give other shares.", "caution": "Some of these results are doubtful; see the notes after them.", "zero_of_the_shifts": "The blank only adds HfO₂ to HfO₂, which should shift nothing, yet its vacuum step lies 0.26 ± 0.05 V from that of the stack with no layer, for an unknown cause. So the zero of these shifts is unsure by about that much, and those from the blank were mostly more negative than the measured ones. This layer's mean shift is negative from the blank and positive from the stack with no layer, so the calculation doesn't show which way it moves a threshold.", "threshold_shift_of_all_cells_V": {"mean": -0.246, "standard_error": 0.07, "cells": 124, "mean_from_the_stack_with_no_layer": 0.017}, "r2SCAN": {"vacuum_step_hafnia_less_silica_eV": -0.496, "slab_gap_eV": 1.584, "highest_filled_state_shares": {"O": 0.95, "Si": 0.0, "Hf": 0.05, "V": 0.0, "Dy": 0.0}, "lowest_empty_state_shares": {"O": 0.24, "Si": 0.02, "Hf": 0.0, "V": 0.74, "Dy": 0.0}, "threshold_shift_V": -0.919, "largest_force_left_eV_per_angstrom": 0.094, "dopants": {"Dy": {"effective_coordination_number": 5.12, "oxygen_bond_angstrom": 2.272, "share_of_its_oxygens_on_Si": 0.0, "share_of_its_oxygens_on_Hf": 0.55}, "V": {"effective_coordination_number": 3.9, "oxygen_bond_angstrom": 1.72, "share_of_its_oxygens_on_Si": 0.27, "share_of_its_oxygens_on_Hf": 0.27}}, "Si_O_Si_bridges": 45, "oxygens_on_one_Si": 6, "O_O_bonds": 0}, "structure_from_the_learned_potentials": {"cell_angstrom": [10.5, 10.5, 30.0], "elements": "O O O O O Si Si O Si Si Si O Si Si O O O Si O Si Si O O Si Si Si O O O O O Si O O O O O O O O Si O O O Si O O O O O O O O Si O O O Si Si O Si Si Si O Si O Si O O O O O Hf O O O Hf O Hf O O O O O O O Hf O O O Hf Hf O O O O Hf O O O O O O Hf Hf O Hf O Hf O O Hf O O Hf Hf O O Hf O Hf O Hf O Hf O Hf O O Hf O Hf O O Hf O O O O O O O Hf Hf V O O O O O O Dy V O O V O O O V O O V O O O O Dy O V", "tags": "10101100000011110010110100110001001100111010000101011100101101001011011021122222121211221221222121211111111222211122211221121112221212122121121111111111111111111111111111", "positions_angstrom": [[9.689, 10.024, 9.939], [6.463, 9.793, 5.34], [0.845, 8.124, 13.692], [7.145, 3.904, 5.72], [8.421, 5.611, 12.333], [9.261, 0.837, 9.092], [5.062, 9.721, 6.178], [4.737, 3.018, 6.264], [2.286, 0.317, 6.257], [1.471, 7.931, 7.526], [6.609, 5.971, 8.613], [3.157, 4.156, 7.994], [3.554, 5.811, 11.391], [1.491, 6.667, 13.343], [1.562, 8.327, 9.111], [4.029, 4.378, 11.995], [5.326, 6.929, 8.238], [5.747, 4.28, 6.455], [4.721, 6.755, 10.78], [3.699, 2.698, 7.453], [10.153, 9.072, 11.164], [4.498, 1.838, 11.271], [3.79, 0.089, 5.621], [5.001, 3.069, 12.23], [8.681, 3.822, 6.288], [6.807, 9.943, 8.607], [5.626, 8.674, 12.333], [3.769, 9.038, 10.527], [4.597, 8.189, 6.068], [6.177, 4.528, 8.006], [0.676, 4.201, 8.632], [3.528, 1.734, 9.97], [8.748, 3.639, 7.908], [8.982, 10.395, 5.4], [2.898, 6.714, 12.573], [9.522, 4.852, 10.284], [1.889, 9.407, 6.969], [8.011, 6.479, 7.892], [9.695, 2.222, 9.826], [7.616, 0.765, 9.066], [2.158, 4.241, 9.26], [4.516, 2.015, 8.672], [5.034, 2.421, 13.718], [9.978, 0.842, 7.617], [9.97, 1.032, 6.001], [5.452, 10.163, 7.717], [8.366, 7.775, 5.578], [2.421, 2.915, 10.14], [2.732, 6.909, 7.274], [9.758, 7.499, 10.89], [0.962, 0.732, 5.393], [1.244, 9.329, 11.351], [2.555, 0.453, 9.693], [2.276, 9.41, 10.112], [9.45, 2.54, 5.641], [2.49, 1.681, 7.131], [6.477, 3.687, 11.817], [7.912, 9.303, 5.918], [6.968, 5.232, 11.734], [6.346, 8.956, 9.851], [9.066, 6.73, 6.632], [9.717, 5.959, 11.436], [4.341, 6.862, 6.929], [4.889, 5.607, 6.024], [5.158, 8.337, 10.804], [9.337, 5.275, 5.95], [9.75, 3.711, 9.176], [6.932, 5.782, 10.193], [0.046, 7.358, 6.962], [2.477, 5.524, 10.197], [0.493, 5.771, 12.416], [7.828, 9.237, 7.552], [9.582, 9.392, 23.12], [9.878, 4.188, 15.241], [6.76, 2.331, 20.643], [0.195, 0.642, 22.841], [6.914, 7.641, 24.211], [5.762, 2.391, 24.651], [4.323, 2.39, 23.131], [2.954, 9.383, 24.593], [9.126, 0.29, 18.893], [0.51, 5.892, 24.656], [7.22, 1.94, 15.673], [5.763, 5.895, 24.651], [3.896, 4.252, 18.821], [9.305, 2.281, 20.864], [6.914, 4.142, 24.216], [2.953, 5.886, 24.604], [4.031, 9.461, 21.026], [0.196, 4.14, 22.844], [9.579, 2.392, 23.123], [2.626, 7.629, 20.582], [2.917, 0.64, 22.646], [5.442, 4.14, 22.835], [2.954, 2.382, 24.61], [1.521, 5.866, 20.781], [9.581, 5.892, 23.119], [4.015, 0.662, 19.08], [0.51, 2.389, 24.66], [7.419, 8.776, 16.584], [6.568, 0.704, 18.676], [4.937, 9.192, 17.218], [9.298, 9.386, 21.027], [5.298, 2.382, 19.154], [0.064, 5.891, 19.329], [9.284, 7.666, 19.043], [0.112, 9.33, 19.468], [5.444, 7.638, 22.825], [4.325, 5.888, 23.13], [2.92, 7.628, 22.645], [8.201, 2.395, 24.588], [7.924, 7.662, 20.481], [5.73, 4.341, 15.355], [4.057, 5.8, 20.971], [1.662, 7.637, 24.23], [1.661, 4.137, 24.236], [8.17, 4.142, 22.632], [1.259, 7.684, 19.045], [5.285, 5.934, 19.268], [8.17, 0.646, 22.631], [6.911, 0.642, 24.214], [9.293, 5.916, 20.984], [2.608, 0.666, 20.54], [8.201, 9.392, 24.581], [2.651, 4.133, 20.505], [4.087, 2.489, 20.88], [7.885, 0.627, 20.472], [2.918, 4.129, 22.652], [0.511, 9.389, 24.658], [4.327, 9.388, 23.122], [1.147, 0.586, 19.05], [1.663, 0.638, 24.232], [9.607, 6.963, 15.063], [0.198, 7.642, 22.836], [7.851, 4.143, 20.465], [5.762, 9.392, 24.644], [8.202, 5.895, 24.583], [1.531, 2.4, 20.772], [8.172, 7.639, 22.629], [6.752, 9.414, 20.654], [6.799, 5.966, 20.657], [5.44, 0.642, 22.829], [0.076, 2.438, 19.226], [5.178, 9.467, 19.33], [9.66, 8.635, 14.122], [6.075, 6.057, 12.854], [5.109, 6.26, 17.208], [4.781, 2.495, 16.842], [0.442, 1.716, 14.571], [9.633, 9.749, 15.29], [9.239, 4.168, 19.059], [3.764, 4.53, 16.639], [0.081, 5.707, 15.621], [7.845, 8.088, 13.835], [6.498, 7.704, 18.754], [6.273, 7.627, 13.58], [1.684, 5.93, 14.799], [0.282, 5.893, 17.232], [4.056, 7.695, 19.237], [5.739, 2.7, 15.377], [1.917, 3.415, 16.137], [9.47, 9.516, 12.575], [5.977, 7.96, 16.898], [10.039, 2.026, 17.172], [5.479, 7.675, 15.046], [1.225, 4.108, 18.992], [1.526, 9.393, 20.91], [8.215, 0.424, 16.908], [6.395, 4.143, 18.97], [0.384, 2.746, 15.779]]}, "structure_after_r2SCAN": {"cell_angstrom": [10.5, 10.5, 30.0], "elements": "O O O O O Si Si O Si Si Si O Si Si O O O Si O Si Si O O Si Si Si O O O O O Si O O O O O O O O Si O O O Si O O O O O O O O Si O O O Si Si O Si Si Si O Si O Si O O O O O Hf O O O Hf O Hf O O O O O O O Hf O O O Hf Hf O O O O Hf O O O O O O Hf Hf O Hf O Hf O O Hf O O Hf Hf O O Hf O Hf O Hf O Hf O Hf O O Hf O Hf O O Hf O O O O O O O Hf Hf V O O O O O O Dy V O O V O O O V O O V O O O O Dy O V", "tags": "10101100000011110010110100110001001100111010000101011100101101001011011021122222121211221221222121211111111222211122211221121112221212122121121111111111111111111111111111", "positions_angstrom": [[9.692, 10.064, 9.947], [6.463, 9.793, 5.34], [0.76, 8.183, 13.722], [7.145, 3.904, 5.72], [8.373, 5.583, 12.322], [9.255, 0.866, 9.094], [5.062, 9.721, 6.178], [4.737, 3.018, 6.264], [2.286, 0.317, 6.257], [1.471, 7.931, 7.526], [6.609, 5.971, 8.613], [3.157, 4.156, 7.994], [3.474, 5.859, 11.408], [1.4, 6.725, 13.373], [1.488, 8.342, 9.1], [3.937, 4.422, 12.008], [5.326, 6.929, 8.238], [5.747, 4.28, 6.455], [4.653, 6.777, 10.78], [3.699, 2.698, 7.453], [10.112, 9.117, 11.194], [4.459, 1.864, 11.264], [3.79, 0.089, 5.621], [4.901, 3.112, 12.226], [8.681, 3.822, 6.288], [6.807, 9.943, 8.607], [5.484, 8.752, 12.29], [3.742, 9.04, 10.342], [4.597, 8.189, 6.068], [6.177, 4.528, 8.006], [0.676, 4.201, 8.632], [3.499, 1.744, 9.965], [8.748, 3.639, 7.908], [8.982, 10.395, 5.4], [2.818, 6.752, 12.6], [9.508, 4.927, 10.241], [1.889, 9.407, 6.969], [8.011, 6.479, 7.892], [9.679, 2.255, 9.83], [7.61, 0.777, 9.048], [2.153, 4.263, 9.256], [4.516, 2.015, 8.672], [4.851, 2.469, 13.71], [9.978, 0.842, 7.617], [9.97, 1.032, 6.001], [5.452, 10.163, 7.717], [8.366, 7.775, 5.578], [2.416, 2.942, 10.13], [2.732, 6.909, 7.274], [9.653, 7.559, 10.934], [0.962, 0.732, 5.393], [1.222, 9.31, 11.354], [2.487, 0.486, 9.716], [2.219, 9.426, 10.09], [9.45, 2.54, 5.641], [2.49, 1.681, 7.131], [6.384, 3.726, 11.841], [7.912, 9.303, 5.918], [6.903, 5.261, 11.749], [6.342, 8.951, 9.842], [9.066, 6.73, 6.632], [9.654, 6.003, 11.435], [4.341, 6.862, 6.929], [4.889, 5.607, 6.024], [5.105, 8.356, 10.756], [9.337, 5.275, 5.95], [9.742, 3.742, 9.181], [6.887, 5.797, 10.197], [0.046, 7.358, 6.962], [2.428, 5.557, 10.188], [0.436, 5.832, 12.402], [7.828, 9.237, 7.552], [9.117, 9.484, 23.051], [9.602, 4.182, 15.095], [6.308, 2.415, 20.581], [-0.27, 0.734, 22.772], [6.449, 7.734, 24.142], [5.297, 2.484, 24.582], [3.858, 2.482, 23.062], [2.489, 9.476, 24.524], [8.72, 0.4, 18.848], [0.045, 5.984, 24.587], [6.956, 2.086, 15.696], [5.298, 5.987, 24.582], [3.471, 4.37, 18.716], [8.852, 2.372, 20.802], [6.449, 4.235, 24.147], [2.488, 5.979, 24.535], [3.585, 9.557, 20.936], [-0.269, 4.232, 22.775], [9.114, 2.484, 23.054], [2.195, 7.714, 20.506], [2.452, 0.732, 22.576], [4.978, 4.232, 22.766], [2.489, 2.475, 24.54], [1.074, 5.957, 20.712], [9.116, 5.984, 23.05], [3.596, 0.758, 19.001], [0.046, 2.482, 24.591], [7.082, 8.867, 16.541], [6.158, 0.795, 18.601], [4.57, 9.26, 17.128], [8.853, 9.477, 20.95], [4.879, 2.473, 19.096], [-0.37, 5.973, 19.269], [8.859, 7.748, 18.981], [-0.304, 9.414, 19.408], [4.979, 7.73, 22.756], [3.86, 5.98, 23.061], [2.455, 7.72, 22.576], [7.736, 2.488, 24.519], [7.498, 7.751, 20.426], [5.439, 4.461, 15.321], [3.608, 5.888, 20.886], [1.197, 7.73, 24.161], [1.196, 4.229, 24.167], [7.705, 4.234, 22.562], [0.84, 7.764, 18.963], [4.854, 6.022, 19.206], [7.705, 0.738, 22.562], [6.446, 0.735, 24.145], [8.841, 6.0, 20.905], [2.178, 0.757, 20.468], [7.736, 9.485, 24.512], [2.214, 4.226, 20.429], [3.639, 2.591, 20.792], [7.448, 0.717, 20.416], [2.453, 4.222, 22.583], [0.046, 9.482, 24.589], [3.862, 9.48, 23.053], [0.734, 0.67, 18.988], [1.198, 0.73, 24.163], [9.468, 6.927, 14.873], [-0.267, 7.735, 22.767], [7.416, 4.234, 20.4], [5.298, 9.484, 24.575], [7.737, 5.988, 24.514], [1.085, 2.489, 20.709], [7.707, 7.732, 22.56], [6.308, 9.503, 20.577], [6.351, 6.06, 20.588], [4.976, 0.734, 22.76], [-0.349, 2.523, 19.184], [4.747, 9.566, 19.252], [9.541, 8.679, 14.115], [6.028, 6.135, 12.834], [4.736, 6.367, 17.124], [4.428, 2.609, 16.758], [0.219, 1.672, 14.555], [9.448, 9.726, 15.336], [8.809, 4.245, 18.994], [3.422, 4.648, 16.529], [-0.142, 5.662, 15.538], [7.713, 8.214, 13.816], [6.106, 7.794, 18.687], [6.144, 7.721, 13.552], [1.535, 5.941, 14.813], [-0.119, 5.92, 17.149], [3.646, 7.785, 19.163], [5.474, 2.819, 15.375], [1.551, 3.511, 16.101], [9.426, 9.609, 12.583], [5.642, 8.037, 16.879], [9.694, 2.071, 17.099], [5.27, 7.737, 14.956], [0.796, 4.189, 18.927], [1.086, 9.474, 20.845], [7.849, 0.476, 16.881], [5.975, 4.231, 18.899], [0.07, 2.743, 15.72]]}, "notes_on_the_results": {"known_limit": "Where our DFT code holds a lanthanide's 4f shell in the core, it uses pslibrary's PAW files with an added f projector. That projector was set by agreement with VASP, so a repeat in VASP isn't wholly independent. "}, "run_times": ["melt and quench of 2 cells with the learned potential PET-MAD, 64 runs (170 atoms): 2,067 to 5,485 s each on 4 vCPUs (AMD EPYC, Intel Xeon).", "r²SCAN relaxation in our DFT code, 127 runs (170 atoms): 118 to 1,572 s each on 16 vCPUs (AMD EPYC, Intel Xeon).", "HSE06 single point in our DFT code, 4 runs (170 atoms): 917 to 1,765 s each on 16 vCPUs (AMD EPYC, Intel Xeon)."]}